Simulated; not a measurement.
{"step": "N2O* → NO* + N*", "covered_by": "Cl*, 6 in the cell, or 5.9 a nm²", "face": "Ru(0001)", "about": "Part of a network of reactions for the thermal atomic layer deposition of Ru on itself. The slab was cut from the crystal at rev-vdW-DF2's lattice (a = 2.711, c = 4.276 Å), and is 6.4 Å thick, with its lowest 50% of atoms held. In rev-vdW-DF2's tests of this slab with Cl, CO and an adatom, a finer k-mesh than the energies' moved an energy of adsorption by up to 0.01 eV (0.5%), a wider cell (where the site was the same) by 0.01 eV (0.6%), and more held layers by 0.07 eV (3.3%), where the percentages are of those energies' mean size.", "method": "Plane-wave PAW DFT in our DFT code. rev-vdW-DF2 made the structures and vibrations, from starts that learned potentials proposed, and r²SCAN+rVV10, optB88-vdW and RPBE are single points on those structures. optB88-vdW is close kin to rev-vdW-DF2, so their agreement shows little. RPBE has no dispersion, so it binds large fragments too weakly, to the slab and to each other. A star marks what is adsorbed. Energies are electronic, with no zero-point energy unless they say so. PET-MAD ran with D3 dispersion. The slab is Ru64, with its lowest 32 atoms held, in a cell of 1.02 nm² by 22.5 Å, with a dipole correction. Its k-mesh is 2×2 shifted for structures and 3×3 shifted for energies, which are extrapolated from a Gaussian smearing of 0.2 eV. Each energy had a search for lower electronic states. rev-vdW-DF2's also tested for a magnet, and the other methods have spin only where it found one. In a bond or a structure the slab's atoms are marked (s) and the layer's (l), and z is from the slab's highest atom under the layer alone. Atoms count as bonded within 1.22 times the sum of their covalent radii plus 0.1 Å, and hollows of different stacking aren't told apart. Wavenumbers are with the slab held still, so by the reduced mass the stretch of a bond to one of its atoms is too low, by up to about half where that atom is much the lighter. The layer is held still too, so the stretch of a heavy atom's bond to one of its light atoms can be several times too low. The layer's copies are spectators, and whatever the equation names is added to them. Every structure has that same count, which stay whole on the slab but are arranged anew, and its energy is taken against the layer alone, as its own search arranged it, which needn't be the lowest way. What is added can squeeze the spectators into the rest of a small cell, which can cost more than on a wide face at this coverage. Only a metal atom that is added, bare or in a complex, may bond to spectators, and not if one of its ligands is their like. Any other bond to one counts as another species, and so as another step. Whether such a layer would form, or last at a process's temperature, isn't tested here. Each reactant and product is at its lowest found, in a cell of its own with the whole layer. But N2O* was sought by landing the free molecule, so a lower form may lie behind a barrier. A path may pass through such a form, and the values still count from the given one.", "the_layer_alone_in_rev-vdW-DF2": {"copies_by_their_bonds": {"Cl to 3 Ru": 4, "Cl to 2 Ru": 2}}, "search": "The learned potential PET-MAD began 18 scans and 40 guesses with the bonds half made, tried tops in 80 further arrangements of the spectators, and refined the lowest. DFT tried 3 of its lowest paths, and a lower one may exist. Moves between sites, of the spectators too, are taken to be faster than the step.", "known_errors": ["Against 15 barriers of small molecules on Ru, Rh, Ir and NiAl, derived from measurements (three are those of functionals that match molecular beams, one of them RPBE), the mean absolute error was 0.41 eV (46% of the mean size) in rev-vdW-DF2, 0.50 (55%) in r²SCAN+rVV10, 0.35 (39%) in optB88-vdW and 0.16 (18%) in RPBE. On average rev-vdW-DF2 put the 7 from the gas 0.56 eV (77%) too low, the 5 splittings on the surface 0.29 eV (31%) too low and the 3 recombinations 0.28 eV (22%) too high. In rev-vdW-DF2, 29 differences between them of over 0.2 eV (0.87 on average) were 58% off, and 86% had the right sign. So rev-vdW-DF2 missed our pass mark (0.2 eV and 25%, with differences under 50% off and 85% right in sign). RPBE met it. Trends between faces are barely tested. No measured case had a halogen, a precursor or a large ligand, or was on Mo or a silicide.", "That check is of clean faces. Among spectators only two values were checked, water's binding among O on Ru and CO's barrier to burning among O on Rh (with 0.44 of a layer, against the measured 0.5), and the mean absolute error was 0.18 eV (20% of the mean size) in rev-vdW-DF2, 0.33 (37%) in r²SCAN+rVV10, 0.18 (21%) in optB88-vdW and 0.27 (30%) in RPBE. These are too few for a pass.", "A lower arrangement may exist. A fragment that is no step's reactant has seldom had such a start.", "Of 161 random states and tops on covered faces, a search twice as long from another seed found one lower by over 0.1 eV for 29 (18%), by 1.12 eV at most, and only a higher one for 25. It found one for 1 of the 2 that had none.", "In 14 random cases with no spin in the narrower cells, VASP's r²SCAN+rVV10 gave the saddles' heights over their two ends within 0.008 eV of this program's on average (1.0% of their mean size), and 0.04 eV at worst."], "outcome": "The top is a saddle that was converged on DFT's forces, with a negative curvature along its mode. DFT relaxations from its two sides gave the structures before and after it. Those could stop at 0.05 eV/Å, so either may be a shelf and no true minimum.", "top_above_the_reactants_eV": {"covered": {"rev-vdW-DF2": 0.16, "r²SCAN+rVV10": 0.22, "optB88-vdW": 0.16, "RPBE": 0.43, "range": "0.27 eV, 111% of their mean size (0.06 eV without RPBE)"}, "clean": {"rev-vdW-DF2": 0.07, "r²SCAN+rVV10": 0.1, "optB88-vdW": 0.07, "RPBE": 0.05}}, "top_above_the_free_molecule_eV": {"covered": {"rev-vdW-DF2": -0.55, "r²SCAN+rVV10": -0.57, "optB88-vdW": -0.62, "RPBE": 0.27, "range": "0.89 eV, 177% of their mean size (0.07 eV without RPBE)", "signs": "differ, but only by RPBE's"}, "clean": {"rev-vdW-DF2": -1.18, "r²SCAN+rVV10": -1.37, "optB88-vdW": -1.15, "RPBE": -0.15}}, "top_above_the_products_eV": {"covered": {"rev-vdW-DF2": 2.09, "r²SCAN+rVV10": 2.23, "optB88-vdW": 2.11, "RPBE": 2.1, "range": "0.14 eV, 7% of their mean size (0.14 eV without RPBE)"}, "clean": {"rev-vdW-DF2": 2.23, "r²SCAN+rVV10": 2.34, "optB88-vdW": 2.22, "RPBE": 2.25}}, "reaction_energy_eV": {"covered": {"rev-vdW-DF2": -1.93, "r²SCAN+rVV10": -2.01, "optB88-vdW": -1.95, "RPBE": -1.67, "range": "0.34 eV, 18% of their mean size (0.08 eV without RPBE)", "signs": "agree"}, "clean": {"rev-vdW-DF2": -2.16, "r²SCAN+rVV10": -2.24, "optB88-vdW": -2.15, "RPBE": -2.19}}, "rise_of_the_top_from_the_clean_face_eV": {"rev-vdW-DF2": 0.63, "r²SCAN+rVV10": 0.8, "optB88-vdW": 0.53, "RPBE": 0.42, "range": "0.38 eV, 64% of their mean size (0.27 eV without RPBE)", "signs": "agree"}, "entrance": "PET-MAD pressed the molecule through the layer onto the slab and lifted it off in several ways, and DFT relaxed only the highest point of the lowest one or two, with the height of its centre held and springs that keep its bonds from stretching far, which can raise it. A point whose layer then moved by over 0.8 Å is passed over, so the easiest way in may be lower. It lay 2.5 Å from the slab, and at -0.34 eV against the free molecule in rev-vdW-DF2. So no clear barrier over the gas was seen, but the potential may hide one further in. The layer moved by up to 0.8 Å in that relaxation, so a point further in may lie higher.", "rates": {"about": "By transition-state theory, at kT/h over the highest in free energy of the top and the two sides, with no tunnelling, diffusion or count of equivalent paths. Where two fragments meet, a constant is per site, and is to be multiplied by both coverages. The adsorbate's atoms vibrate harmonically on a rigid slab, with imaginary modes and those under 50 cm⁻¹ raised to that, which understates the entropy of what is loosely bound. They leave out the layer's own vibrations and the entropy of its arrangements.", "°C": [200, 300, 400], "forward": {"rev-vdW-DF2_zero_point_change_to_the_top_eV": -0.06, "rev-vdW-DF2_prefactor_over_the_top_at_300_°C_per_s": "8.5e+11", "log10_rate_constant_per_s": {"rev-vdW-DF2": [10.9, 11.1, 11.2], "r²SCAN+rVV10": [10.2, 10.5, 10.7], "optB88-vdW": [10.9, 11.1, 11.2], "RPBE": [8.0, 8.7, 9.2], "range": [2.9, 2.4, 2.0], "range_without_RPBE": [0.7, 0.6, 0.5]}}, "backward": {"rev-vdW-DF2_zero_point_change_to_the_top_eV": -0.05, "rev-vdW-DF2_prefactor_over_the_top_at_300_°C_per_s": "6.9e+12", "log10_rate_constant_per_s": {"rev-vdW-DF2": [-9.0, -5.1, -2.4], "r²SCAN+rVV10": [-10.5, -6.4, -3.5], "optB88-vdW": [-9.2, -5.3, -2.6], "RPBE": [-9.1, -5.2, -2.5], "range": [1.5, 1.3, 1.1], "range_without_RPBE": [1.5, 1.3, 1.1]}}, "from_the_gas": {"about": "Of an ideal gas that is trapped at every collision, and then either leaves or takes this step, on 15 sites a nm². It assumes a free way to where the path begins, which may be a ready hole in the layer, so the real chance may be orders of magnitude lower.", "collisions_per_site_and_s_at_10_Pa": [12000.0, 11000.0, 10000.0], "log10_chance_per_collision_if_the_way_in_is_free": {"rev-vdW-DF2": [0.0, 0.0, 0.0], "r²SCAN+rVV10": [0.0, 0.0, 0.0], "optB88-vdW": [0.0, 0.0, 0.0], "RPBE": [-6.2, -5.6, -5.2], "range": [6.2, 5.6, 5.2], "range_without_RPBE": [0.0, 0.0, 0.0]}}}, "in_rev-vdW-DF2": {"apart": {"N2O*": "N to 1 Ru", "N*": "N to 3 Ru", "NO*": "N to 1 Ru"}, "along_the_path": {"before": {"eV_against_the_top_on_the_structures_mesh": -0.01, "parting_N1–N2_Å": 1.59, "bonded": "N to 3 Ru"}, "top": {"eV_against_the_top_on_the_structures_mesh": 0.0, "parting_N1–N2_Å": 1.83, "bonded": "N to 3 Ru"}, "after": {"eV_against_the_top_on_the_structures_mesh": -1.69, "parting_N1–N2_Å": 2.81, "bonded": "N to 3 Ru (×2)"}}, "at_the_top": {"bonds_to_the_slab_Å": {"N1–Ru(s)": [1.95, 1.95, 1.96]}, "own_bonds_Å": {"N1–N2": 1.83, "N2–O3": 1.16}, "bader_charge_e": -0.72, "bader_charges_e": {"N1": -0.77, "N2": 0.44, "O3": -0.38}, "work_function_eV": {"the_layer_alone": 5.26, "with_it": 5.27}, "wavenumbers_cm-1": "34i 72 135 187 399 459 503 638 1702", "to_the_nearest_spectators_Å": ["N1–Cl(l) 3.23", "N1–Cl(l) 3.36", "O3–Cl(l) 3.46"], "structure_Å": "N1 0.00 0.00 1.14; N2 0.77 -0.38 2.76; O3 0.21 -1.21 3.34; Ru(s) -1.44 -0.78 0.08; Ru(s) 0.02 1.67 0.10; Ru(s) 1.39 -0.79 0.03; Cl(l) 0.65 3.01 2.09; Cl(l) -2.90 -1.49 1.96; Cl(l) -0.75 -4.28 2.05"}}, "doubts": ["Some of these results are doubtful; see the notes after them."], "notes_on_the_results": {"doubts": ["In rev-vdW-DF2 2 of 5 starts of N2O* on the clean face didn't stay as they were. The lowest of those became N2* + O*, 2.79 eV below the given state, which may be short-lived."]}, "run_times": ["a search for a fragment's layers with the learned potential PET-MAD (77 atoms): 969 s on 16 vCPUs (AMD EPYC).", "anneals by molecular dynamics, and relaxations with a learned potential, and not DFT (70 atoms): 92 s on one shared H100.", "relaxations with a learned potential, and not DFT (70 atoms): 1 s on one shared H100.", "rev-vdW-DF2 relaxation of a slab in our DFT code, 4 runs (70 atoms): 33 to 39 s each on 16 vCPUs (AMD EPYC).", "rev-vdW-DF2 single point on a slab in our DFT code, with a search for lower electronic states, 3 runs (70 to 73 atoms): 41 to 557 s each on 16 vCPUs (AMD EPYC, Intel Xeon).", "a search for a fragment's poses with the learned potential PET-MAD (67 atoms): 562 s on 16 vCPUs (AMD EPYC).", "a search for a step's saddles with the learned potential PET-MAD, 2 runs (67 to 73 atoms): 341 to 1,798 s each on 16 vCPUs (AMD EPYC).", "a search for a fragment's poses among spectators with the learned potential PET-MAD (73 atoms): 995 s on 16 vCPUs (Intel Xeon).", "rev-vdW-DF2 search for a saddle and its ends in our DFT code, with the learned potential PET-MAD choosing the steps (73 atoms): 2,152 s on 16 vCPUs (AMD EPYC).", "r²SCAN+rVV10 single point on a slab in our DFT code, with a search for lower electronic states, 2 runs (70 to 73 atoms): 156 to 159 s each on 16 vCPUs (AMD EPYC, Intel Xeon).", "optB88-vdW single point on a slab in our DFT code, with a search for lower electronic states, 2 runs (70 to 73 atoms): 33 to 43 s each on 16 vCPUs (AMD EPYC).", "RPBE single point on a slab in our DFT code, with a search for lower electronic states, 2 runs (70 to 73 atoms): 26 to 83 s each on 16 vCPUs (AMD EPYC, Intel Xeon).", "rev-vdW-DF2 force constants of an adsorbate by finite differences in our DFT code (73 atoms): 245 s on 16 vCPUs (AMD EPYC)."]}